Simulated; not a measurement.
{"formula": "TlCr5Se8", "space_group": "C2/m", "property": "relaxed structure and ground state", "method": {"name": "optB88-vdW", "program": "VASP 6.6.1", "in_general": "The crystal is relaxed with density functional theory in VASP, a plane-wave PAW code, using optB88-vdW, a nonlocal van der Waals functional, with spin. DFT starts from a learned potential's guess (PET-MAD or PET-OMat) where that lies near the starting structure, and from the starting structure too where the guess goes far. A few collinear magnetic orders are tried wherever a moment survives, and the relaxation keeps the starting symmetry unless such an order lowers it. All this is at 0 K, for perfectly ordered crystals, without zero-point energy, spin–orbit coupling or a Hubbard U. VASP gives the energies, forces and stresses, and our own optimiser moves the atoms and the cell, with the stress corrected for the finite cutoff.", "caveats": ["Spin–orbit coupling, which is left out, may narrow or close this gap. In our tests on 202 insulators with thallium, pooled over methods from PBE and r²SCAN to hybrids and G₀W₀, it took 0.15 eV off the gap in the median, and up to 1.0.", "This functional's exchange is a GGA's, which makes a magnetic insulator's gap far too narrow, or closes it. In our test rev-vdW-DF2 gave NiCl₂ 1.0 eV, where HSE06 gave 4.2."]}, "notes": ["This functional's exchange is a GGA's, which makes a magnetic insulator's gap far too narrow, or closes it. In our test rev-vdW-DF2 gave NiCl₂ 1.0 eV, where HSE06 gave 4.2."], "values": {"volume_Å3_per_atom": 21.04, "density_g_per_cm3": 6.18, "formation_energy_eV_per_atom": -0.563, "band_gap_eV": 0.46, "least_direct_gap_eV": 0.64, "magnetic_order": "ferrimagnetic", "net_spin_moment_μB_per_formula_unit": 3.0, "largest_atomic_spin_moment_μB": 2.72}, "structure": {"cell": {"a": 18.762, "b": 3.664, "c": 8.864, "beta": 104.81}, "sites": [["Tl", "2a", 0, 0, 0], ["Cr", "2d", 0, 0.5, 0.5], ["Cr", "4i", 0.1572, 0, 0.4868], ["Cr", "4i", 0.2061, 0, 0.8359], ["Se", "4i", 0.0723, 0, 0.6649], ["Se", "4i", 0.2596, 0, 0.3408], ["Se", "4i", 0.3334, 0, 0.0095], ["Se", "4i", 0.4134, 0, 0.6765]], "relaxed_in": "optB88-vdW", "starting_structure": "a measured one from the Crystallography Open Database", "before_relaxation": {"space_group": "C2/m", "cell": {"a": 18.699, "b": 3.594, "c": 8.942, "beta": 104.7}, "sites": [["Tl", "2a", 0, 0, 0], ["Cr", "2d", 0, 0.5, 0.5], ["Cr", "4i", 0.1571, 0, 0.4819], ["Cr", "4i", 0.2046, 0, 0.8336], ["Se", "4i", 0.0738, 0, 0.6613], ["Se", "4i", 0.2604, 0, 0.3425], ["Se", "4i", 0.3319, 0, 0.007], ["Se", "4i", 0.415, 0, 0.6789]]}}, "measured": ["Measured at an unlisted temperature: a = 18.699 Å, b = 3.594 Å, c = 8.942 Å and β = 104.70° (Klepp and Boller, Journal of Solid State Chemistry 48, 388, 1983; COD 1536714). The relaxed volume is 1.4% larger. In the measured cell, the relaxed fractional coordinates put every atom within 0.05 Å of its measured place."], "notes_on_the_results": {"notes": ["Relaxed TlCr₅Se₈: space group C2/m, 14 atoms in the primitive cell, 21.04 Å³ per atom, 6.18 g/cm³", "Neighbours: Tl has 10 Se (4 at 3.44, 2 at 3.57 and 4 at 3.64 Å) and 2 Tl at 3.66 Å. Cr1 has 6 Se (4 at 2.51 and 2 at 2.53 Å) [CrSe₆ octahedron, angles 86 to 94°]. Cr2 and Cr3 have 6 Se at 2.49 to 2.63 Å and 1 Cr at 2.99 Å [CrSe₆ octahedron, angles 83 to 94°]. Se1 has 4 Cr (3 at 2.51 and 1 at 2.58 Å) and 1 Tl at 3.57 Å. Se2 has 5 Cr (1 at 2.58, 2 at 2.60 and 2 at 2.63 Å). Se3 and Se4 have 3 Cr at 2.49 to 2.53 Å and 2 Tl at 3.44 to 3.64 Å.", "Formation energy: −0.563 eV per atom, from hcp Tl (space group P6_3/mmc), antiferromagnetic bcc Cr (space group Im-3m) and trigonal Se (space group P3_121).", "Magnetism: undecided, since the lowest states are too close to rank with confidence. One has opposed spins and no net moment, and the results here are for another, which is ferrimagnetic, with a net moment of 3.00 μB per formula unit (μ₀M = 0.119 T). Spins are opposed in all of the Cr2–Cr3 pairs at 2.99 Å and in all of the Cr3–Cr3 pairs at 3.48 Å. The moments within atomic spheres, whose radii are about 0.4 of each atom's shortest bond and so grow with it, are Cr1 2.67; Cr2 2.72 and −2.62; Cr3 2.64 and −2.61; Se1 −0.02 and −0.06; Se3 ±0.04; Se4 0.03 and −0.10 μB.", "No state is clearly lower than this one, of those found from 33 collinear starts. On the structure relaxed from parallel spins, rougher runs with fewer k-points give the states these energies in meV per Cr, by the share of pairs that are opposed: parallel, 0; all of Cr2–Cr3 at 3.14 Å, none of Cr3–Cr3 at 3.55 Å, none of Cr1–Cr2 at 3.56 Å, all of Cr1–Cr3 at 4.63 Å and all of Cr2–Cr3 at 4.83 Å, +1.2; half of Cr2–Cr3 at 3.14 Å, none of Cr3–Cr3 at 3.55 Å, half of Cr1–Cr2 at 3.56 Å, none of Cr1–Cr3 at 4.63 Å and half of Cr2–Cr3 at 4.83 Å, +2.1; this order (all of Cr2–Cr3 at 3.14 Å, all of Cr3–Cr3 at 3.55 Å, half of Cr1–Cr2 at 3.56 Å, half of Cr1–Cr3 at 4.63 Å and all of Cr2–Cr3 at 4.83 Å), +5.2. With each relaxed and with the full k-points, this state lies 17.0 meV per Cr below parallel spins. The gap depends on the order: in optB88-vdW and on the same k-points, the other state, with opposed spins and no net moment, has a gap that is 0.28 eV narrower. The list leaves out further states, from +2.5 up. In the list, the state at 0 is a metal.", "This order shifts atoms by up to 0.10 Å, which is averaged out in the structure above. Before that averaging, Cr1 has 6 Se at 2.50 to 2.56 Å.", "Band gap (optB88-vdW): 0.46 eV, from the top of the valence bands at a point near k = (0, 0.13, 0.5) in the majority spin to the bottom of the conduction bands at the zone-boundary point k = (0.5, 0.5, −0.5) in the other. The least direct gap within one spin is 0.64 eV, at a point near k = (0, 0.17, 0.5). Spin–orbit coupling, which is left out, may narrow or close this gap. In our tests on 202 insulators with thallium, pooled over methods from PBE and r²SCAN to hybrids and G₀W₀, it took 0.15 eV off the gap in the median, and up to 1.0. Here k is in the reciprocal axes of the conventional cell."]}, "run_times": {"this_calculation": ["VASP, optB88-vdW single point, 20 runs (14 atoms): from 95 s (25 k-points, spin-polarised, light settings) to 5.1 min (96 k-points, spin-polarised, light settings) on 16 vCPUs, summing to 64 min.", "VASP, optB88-vdW single point, 22 runs (spin-polarised, light settings): from 3.6 min (28 atoms, 54 k-points) to 36 min (56 atoms, 24 k-points) on 32 vCPUs, summing to 3.3 h.", "The learned potential PET-OMat, finite-difference Hessian to precondition DFT's relaxation, 16 runs: from 8 s (14 atoms) to 15 s (28 atoms) on 4 vCPUs (AMD EPYC), summing to 3.5 min.", "VASP, optB88-vdW relaxation, 8 runs (14 atoms, spin-polarised): from 14 min (40 k-points, 5 steps) to 28 min (192 k-points, 3 steps) on 16 vCPUs, summing to 2.7 h.", "VASP, optB88-vdW relaxation, 8 runs (28 atoms, spin-polarised): from 22 min (20 k-points, 5 steps) to 77 min (18 k-points, 8 steps) on 32 vCPUs, summing to 5.6 h.", "VASP, optB88-vdW single point with band energies (14 atoms, 192 k-points, bands at 242 k-points, spin-polarised): 29 min on 16 vCPUs (Intel Xeon).", "Together these used 353 vCPU-hours."]}}